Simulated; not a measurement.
{"formula": "La2MgMnSe5", "space_group": "Cmc2_1", "property": "Bader charges", "method": {"name": "r²SCAN, with Bader's analysis of the density", "program": "our DFT code", "known_error": "In our tests on over 100 crystals, our DFT code's and VASP's mean charges of an element differed by 0.01 e in the median, and by about 0.3 e at most, in perchlorates, where our DFT code's match a calculation with all the electrons."}, "notes": ["Sites are numbered by element in the order of the structure's list, and are given only where an element's atoms differ by 0.05 e or more.", "A Bader charge is not an oxidation state: in a salt it's usually smaller, and in an alloy it also counts how the atoms share the space.", "Our own script averages the atoms' charges, and gives any maximum of the density on a bond between two like atoms of a non-metal or metalloid to those atoms.", "The remaining notes are on the crystal's structure and ground state.", "r²SCAN can choose the wrong magnetic order, or give one to a crystal that really has none."], "caution": "The crystal's structure or ground state is in some doubt; see the notes after the results.", "structure": {"cell": {"a": 4.171, "b": 17.496, "c": 12.23}, "sites": [["La", "4a", 0, 0.114, 0], ["La", "4a", 0, 0.1315, 0.384], ["Mg", "4a", 0, 0.2053, 0.6735], ["Mn", "4a", 0, 0.4407, 0.2314], ["Se", "4a", 0, 0.0497, 0.6261], ["Se", "4a", 0, 0.2877, 0.0244], ["Se", "4a", 0, 0.3101, 0.3298], ["Se", "4a", 0, 0.3564, 0.6868], ["Se", "4a", 0, 0.4969, 0.9128]], "relaxed_in": "r²SCAN", "starting_structure": "a calculated one from the Alexandria database"}, "values": {"mean_charges_e": {"La": 1.87, "Mg": 1.68, "Mn": 1.08, "Se": -1.3}, "charges_of_unlike_sites_e": {"Se1": -1.23, "Se2": -1.35, "Se3": -1.37, "Se4": -1.35, "Se5": -1.2}, "mean_basin_volumes_Å3": {"La": 21.8, "Mg": 6.2, "Mn": 13.5, "Se": 31.9}}, "ground_state": {"method": "r²SCAN", "program": "our DFT code", "energy_above_hull_meV_per_atom": 20, "magnetic_order": "antiferromagnetic"}, "notes_on_the_results": {"notes": ["The remaining notes are on the crystal's structure and ground state.", "Without a U, the gap in r²SCAN of a compound with moments on an open d shell can be several times too narrow."]}, "run_times": {"this_property": ["Our DFT code, r²SCAN single point with Bader charges (36 atoms, 48 k-points, spin-polarised): 2.8 min on 16 vCPUs (AMD EPYC)."]}}